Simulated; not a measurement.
{"formula": "Mg14MnAl", "space_group": "Amm2", "property": "plasma frequency and Fermi velocity", "method": {"name": "r²SCAN", "program": "The DFT code and BoltzTraP2 26.3.1", "known_error": "In our tests on 28 metals, its plasma frequencies missed the measured ones by 13% in the median and were mostly too high, most of all in the magnets Fe and FeSn, at 1.7 and 2.6 times the measured."}, "notes": ["BoltzTraP2 interpolated the bands from 14658 irreducible k-points. The sums over the Fermi surface are at 300 K, without spin–orbit coupling. The plasma frequency is Drude's, unscreened. All electrons are taken to have one mean free path λ, which isn't calculated. Correlations that make electrons heavier are left out.", "These are the figures of the magnetic order that is given, and can change much with that order.", "The remaining notes are on the crystal's structure and ground state.", "r²SCAN can give a metal moments that are too large, or that the real one lacks, and can choose the wrong order."], "structure": {"cell": {"a": 10.106, "b": 6.248, "c": 10.877}, "sites": [["Mg", "2a", 0, 0, 0.0001], ["Mg", "2a", 0, 0, 0.5], ["Mg", "4c", 0.2533, 0, 0.1656], ["Mg", "4c", 0.2535, 0, 0.6647], ["Mg", "4d", 0, 0.2503, 0.7517], ["Mg", "4e", 0.5, 0.2489, 0.7486], ["Mg", "8f", 0.2605, 0.2483, 0.4189], ["Mn", "2b", 0.5, 0, 0.5028], ["Al", "2b", 0.5, 0, 0.0016]], "relaxed_in": "r²SCAN", "starting_structure": "a calculated one from the Alexandria database"}, "values": {"plasma_frequency_eV": 5.01, "rms_fermi_velocity_1e5_m_per_s": 7.16, "resistivity_times_mean_free_path_1e-16_ohm_m2": 15.3, "lowest_plasma_frequency_eV": 4.76, "highest_plasma_frequency_eV": 5.15, "resistivity_times_mean_free_path_along_best_axis_1e-16_ohm_m2": 14.4, "resistivity_times_mean_free_path_along_worst_axis_1e-16_ohm_m2": 16.9, "spin_polarisation_of_current_percent": 20}, "ground_state": {"method": "r²SCAN", "program": "dft", "energy_above_hull_meV_per_atom": 65, "magnetic_order": "ferromagnetic"}, "notes_on_the_results": {"notes": ["The plasma frequency is 5.15 eV along c, 5.11 along b and 4.76 along a, with a root mean square of 5.01.", "The resistivity times λ is 14.4 × 10⁻¹⁶ Ω m² along c, 15.0 along b and 16.9 along a, with a harmonic mean of 15.3.", "The mean plasma frequency is 3.88 eV for the majority spin and 3.17 eV for the minority spin, which add in squares. In these sums the two spins have 0.18 and 0.22 states per eV and atom, with root-mean-square velocities of 8.22 and 6.14 × 10⁵ m/s. With one relaxation time, the current's spin polarisation is 20%, in favour of the majority spin."]}, "run_times": {"this_property": ["r²SCAN single point with band energies, 43 runs (16 atoms, 768 k-points, spin-polarised): from 1.9 min (bands at 52 k-points) to 6.8 min (bands at 600 k-points) on 16 vCPUs, summing to 3.0 h.", "BoltzTraP2, band interpolation and Boltzmann transport, 5 runs (16 atoms): from 14 s (21 bands, 52 irreducible k-points) to 59 s (22 bands, 1,799 irreducible k-points) on 4 vCPUs (AMD EPYC), summing to 2.6 min.", "BoltzTraP2, band interpolation and Boltzmann transport, 2 runs (16 atoms, 22 bands): 1.9 min (5,304 irreducible k-points) and 15 min (14,658 irreducible k-points) on 32 vCPUs (AMD EPYC).", "Together these used 57 vCPU-hours."]}}